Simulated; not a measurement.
{"formula": "Y2CuTe", "space_group": "Cmcm", "property": "relaxed structure and formation energy", "method": {"name": "r²SCAN+rVV10", "program": "dft", "known_error": "On compounds with a large volume per atom in our tests, it missed measured formation enthalpies by 0.06 eV per atom and volumes by 1.7% on average. Its competing phases and elements may have used any of our builds. Put on one zero, their energies agreed within 0.13 meV per atom in nine of ten, but about one magnetic run in fifty ended in another state."}, "notes": ["A learned potential took the relaxation's first steps, and DFT finished it. No distortion of lower symmetry was looked for, except any that an order of spins or orbitals brings, so the crystal may be unstable against one.", "The values with spin–orbit coupling rest on a further run, with no atom moved. All the others leave it out.", "The hull is built from a list of measured and predicted phases of these elements, in the same method. Most of those were relaxed by a learned potential and then loosely by DFT, which in a few left the potential's cell as it was.", "In our tests the cohesive energies of 22 transition metals missed by 0.4 eV per atom on average, and a compound carries its elements' errors in proportion.", "The states at the Fermi level are averaged over about 0.1 eV.", "A label such as Y1 counts that element's sites, in the structure's order.", "The formation energy is relative to hcp Y (ferromagnetic in r²SCAN+rVV10, unlike the real metal; the moments lower that metal by about 40 meV per Y atom), fcc Cu and trigonal Te.", "Our list of phases has no other structure of this formula, so none was compared."], "values": {"formation_energy_eV_per_atom": -0.878, "energy_above_hull_meV_per_atom": 45, "cohesive_energy_eV_per_atom": 4.71, "band_gap_eV": 0.0, "states_at_fermi_level_per_eV_per_atom": 0.45, "unenhanced_sommerfeld_coefficient_mJ_per_K2_per_mol_of_atoms": 1.07, "density_g_per_cm3": 6.08, "volume_Å3_per_atom": 25.2, "magnetic_order": "none", "formation_energy_with_spin_orbit_eV_per_atom": -0.874, "band_gap_with_spin_orbit_eV": 0.0, "states_at_fermi_level_with_spin_orbit_per_eV_per_atom": 0.45, "dimensions_of_bonding": 3, "is_polar": false, "nearest_neighbours_Å": {"Cu–Cu": 2.65, "Y–Cu": 2.91, "Y–Te": 3.08}, "neighbours": {"Y1": "6 Cu (2 at 2.91 and 4 at 3.04 Å), 1 Te at 3.11 Å and 2 Y at 3.42 Å", "Y2": "1 Cu at 2.92 Å and 5 Te (4 at 3.08 and 1 at 3.25 Å)", "Cu": "2 Cu at 2.65 Å and 7 Y (2 at 2.91, 1 at 2.92 and 4 at 3.04 Å)", "Te": "6 Y (4 at 3.08, 1 at 3.11 and 1 at 3.25 Å) [TeY₆ octahedron, angles 76 to 104°]"}, "lowest_mixture_of_other_formulas": [{"formula": "Y6CuTe5", "space_group": "C2/m", "share_of_atoms": 0.6, "formation_energy_eV_per_atom": -1.382, "structure_is_from": "Alexandria"}, {"formula": "YCu", "space_group": "Pnma", "share_of_atoms": 0.4, "formation_energy_eV_per_atom": -0.232, "structure_is_from": "the Materials Project"}], "energy_above_that_mixture_meV_per_atom": 45}, "structure": {"cell": {"a": 4.072, "b": 22.693, "c": 4.364}, "sites": [["Y", "4c", 0, 0.058, 0.25], ["Y", "4c", 0, 0.3381, 0.25], ["Cu", "4c", 0, 0.4667, 0.25], ["Te", "4c", 0, 0.1949, 0.25]], "relaxed_in": "r²SCAN+rVV10", "before_relaxation": {"source": "a calculated one from the Alexandria database", "space_group": "Cmcm", "cell": {"a": 4.071, "b": 22.921, "c": 4.411}, "sites": [["Y", "4c", 0, 0.0589, 0.25], ["Y", "4c", 0, 0.3374, 0.25], ["Cu", "4c", 0, 0.4666, 0.25], ["Te", "4c", 0, 0.1955, 0.25]]}}, "notes_on_the_results": {"notes": ["Through its 1 Te, Y1 shares corners with 5 Y (Y–Te–Y 76 to 180°). Through its 5 Te, Y2 shares edges with 8 Y, and corners with 9 Y (Y–Te–Y 76 to 180°). That count leaves out Cu.", "The relaxed crystal is itself among the listed phases, one from Alexandria.", "No lower state came from starting with parallel or opposed spins."]}, "run_times": {"relaxation_and_ground_state": ["The learned potential PET-MAD, first guess at the structure, which DFT may not use (8 atoms): 11 s on 4 vCPUs (Intel Xeon).", "r²SCAN+rVV10 single point, 4 runs (spin-polarised): from 9 s (8 atoms, 60 k-points) to 24 s (16 atoms, 80 k-points, light settings) on 16 vCPUs, summing to 51 s.", "r²SCAN+rVV10 single point, 7 runs: from 9 s (8 atoms, 160 k-points, light settings) to 68 s (8 atoms, 160 k-points, spin-polarised, light settings) on 4 vCPUs (Intel Xeon), summing to 4.0 min.", "r²SCAN+rVV10 relaxation (8 atoms, 243 k-points, 6 steps): 20 s on 4 vCPUs (Intel Xeon 6975P-C).", "r²SCAN+rVV10 relaxation (8 atoms, 480 k-points, 4 steps): 4 s on one H100 GPU.", "r²SCAN+rVV10 single point with band energies (8 atoms, 240 k-points, bands at 254 k-points): 18 s on 16 vCPUs (AMD EPYC).", "r²SCAN+rVV10 single point with density of states (8 atoms, 100 k-points, 800-point k-mesh for the density of states): 13 s on 4 vCPUs (Intel Xeon 6975P-C).", "r²SCAN+rVV10+SOC single point with density of states (8 atoms, 100 k-points, 800-point k-mesh for the density of states): 36 s on 4 vCPUs (AMD EPYC 9R45).", "Together these used 40 vCPU-minutes and 4 s of an H100."]}}